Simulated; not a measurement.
{"material": "amorphous Hf₇₀Nb₃₀ oxide", "nominal_atomic_percent": {"Hf": 22.22, "Nb": 9.52, "O": 68.25}, "how_its_cells_were_made": "The learned potential PET-MAD-S 1.6 cooled 6 melts of about 104 atoms (starting temperature 4000 to 4500 K) at 89 to 99 K/ps, with its pressure corrected to DFT's, to 45% of their starting temperature, and then to 300 K in a few ps. VASP, in r²SCAN+rVV10 without spin, then relaxed each glass's atoms and volume at 0 K. Springs kept the hot anions from pairing. So fast a quench leaves more disorder than a real glass has, and the composition may really crystallise or unmix.", "cell": "Number 4 of 6. One cell's values scatter about the glass's.", "atoms_in_the_cell": {"Hf": 23, "Nb": 10, "O": 71}, "structure": {"method": "A learned potential's quench, last relaxed in r²SCAN+rVV10 by our DFT code.", "cubic_cell_side_angstrom": 10.923, "positions_angstrom": {"Hf": [[4.19, 0.09, 6.55], [10.28, 0.18, 9.39], [9.57, 5.41, 4.37], [2.63, 3.15, 7.0], [4.62, 2.2, 9.21], [5.98, 7.67, 6.96], [2.14, 1.53, 4.12], [4.4, 9.21, 9.48], [1.19, 10.1, 1.76], [6.67, 10.3, 4.28], [8.41, 8.42, 9.27], [1.1, 3.85, 9.98], [0.77, 7.82, 9.89], [5.96, 8.14, 1.45], [8.74, 9.91, 1.1], [10.53, 5.65, 7.58], [0.06, 7.29, 2.31], [9.17, 8.44, 5.51], [2.27, 5.41, 4.71], [7.75, 3.18, 9.52], [7.32, 0.14, 8.14], [5.87, 5.84, 9.67], [2.81, 6.87, 7.47]], "Nb": [[9.86, 2.76, 7.11], [5.99, 5.3, 3.96], [5.44, 2.27, 3.81], [0.9, 10.54, 6.65], [9.41, 5.02, 0.49], [3.93, 4.07, 1.56], [10.35, 2.04, 1.3], [3.25, 8.79, 4.09], [9.31, 1.25, 4.13], [4.08, 0.49, 1.37]], "O": [[4.26, 8.35, 2.61], [7.7, 4.75, 4.27], [10.58, 0.17, 0.56], [5.85, 3.88, 9.1], [3.16, 5.0, 6.58], [3.7, 5.18, 3.18], [10.23, 4.75, 9.63], [6.25, 0.22, 6.46], [4.09, 1.27, 4.83], [5.4, 0.39, 2.74], [8.31, 10.62, 10.12], [0.21, 0.75, 4.76], [8.8, 1.89, 5.85], [9.57, 7.45, 3.87], [3.55, 2.33, 2.69], [1.49, 8.53, 3.31], [6.43, 9.31, 8.7], [4.39, 2.2, 7.22], [8.71, 2.98, 0.38], [9.3, 5.63, 2.24], [4.33, 8.79, 7.35], [4.92, 5.06, 0.4], [6.52, 1.52, 9.39], [7.16, 8.68, 5.67], [8.75, 10.29, 4.53], [5.29, 3.69, 4.98], [2.03, 3.39, 4.9], [8.93, 0.8, 2.18], [6.27, 6.5, 2.52], [1.07, 6.34, 6.36], [10.83, 1.07, 7.49], [9.21, 6.48, 6.15], [2.55, 10.77, 0.42], [7.21, 6.92, 8.4], [7.17, 9.44, 2.49], [2.68, 8.18, 9.17], [0.03, 3.87, 1.0], [2.19, 1.21, 6.39], [5.08, 10.06, 0.42], [4.38, 2.1, 0.37], [10.27, 4.15, 5.8], [4.68, 6.37, 8.12], [5.72, 6.42, 5.4], [10.24, 9.17, 2.14], [2.51, 9.88, 5.77], [10.13, 9.1, 10.27], [0.95, 1.42, 2.32], [2.4, 4.22, 0.61], [9.84, 2.82, 3.22], [0.03, 9.14, 5.88], [7.72, 5.18, 10.47], [4.82, 9.66, 4.88], [0.86, 9.91, 8.45], [2.83, 3.2, 9.05], [5.79, 3.59, 2.48], [3.17, 7.26, 5.21], [2.8, 10.69, 3.0], [10.64, 6.59, 0.38], [0.66, 5.74, 3.58], [7.13, 1.42, 4.13], [5.19, 7.59, 10.56], [1.42, 8.31, 0.82], [8.92, 9.82, 7.78], [0.67, 3.61, 7.79], [8.85, 1.65, 8.59], [0.22, 2.03, 10.19], [10.03, 7.3, 8.6], [1.44, 6.0, 8.89], [8.68, 4.04, 7.87], [7.77, 8.2, 0.3], [4.16, 0.17, 8.71]]}}, "density": {"method": "The volume that VASP's r²SCAN+rVV10 gave after the learned potential's quench.", "known_error": "It was 4% from the measured density (root mean square) in 45 oxide glasses and dense films.", "g_per_cm3": 7.86}, "thermal_conductivity": {"method": "Calculated by the harmonic theory of Allen and Feldman, in r²SCAN+rVV10 without spin, by our plane-wave PAW DFT code. That relaxed the cell's atoms again at its volume, to 0.003 eV/Å, and found its force constants by perturbation theory, at 500 eV and Γ. They were interpolated to 4×4×4 wavevectors, with the long-ranged forces of the Born charges. A mode's diffusivity sums its couplings to the others by the heat flux, and we gave that sum's delta function a Gaussian's standard deviation of 1.1 meV, which is four spacings of the lower half of the modes. The modes have Bose–Einstein statistics, and the structure is frozen at every temperature. Anharmonicity, the long free paths of sound waves, any electrons' heat and a film's interfaces are left out.", "known_error": "It usually reads low, and it failed its check on films. For about 55 bulk oxide glasses at room temperature, it gave a median 0.8 of the measured value, and 0.65 to 1.1 for eight in ten. About a quarter of those were measured as diffusivities, which we multiplied by our own heat capacities. For 19 oxide and nitride films the median was 0.8 too, but that range was 0.5 to 1.6, and it predicted the changes between one laboratory's films no better than assuming none. In–Zn and In–Ga–Zn oxides read 0.45 to 0.75, and no oxide of Hf or Zr could be checked. Other temperatures are nearly unchecked, and the cold values can be much lower still, as Si₃N₄'s was at 100 K.", "at_300_k_w_per_m_k": 0.806, "along_x_y_and_z_at_300_k_w_per_m_k": [0.775, 0.809, 0.833], "by_temperature_w_per_m_k": {"100 K": 0.383, "150 K": 0.537, "200 K": 0.656, "250 K": 0.743, "300 K": 0.806, "400 K": 0.886, "500 K": 0.932, "600 K": 0.959}}, "dielectric_response": {"method": "Perturbation theory in r²SCAN+rVV10 by our DFT code, on a shifted 2×2×2 mesh, with the ions' part from the harmonic modes at Γ. One soft mode can dominate that part in a cell.", "known_error": "These weren't themselves checked against measurements. In 356 oxide cells both constants were a median 2% above those of a method in VASP, whose static constant erred by about 25% against measured oxides. That one was 1.6 to 1.8 times too high for five of nine films with much La or Zr, and only 0.4 to 0.6 of the four highest measured constants, those of Nb₂O₅, SrTa₂O₆, LaLuO₃ and a bismuth borate.", "electronic_dielectric_constant": 4.61, "static_dielectric_constant": 22.5, "mean_born_charges_e": {"Hf": 5.23, "Nb": 5.96, "O": -2.53}}, "run_times": ["r²SCAN+rVV10 relaxation, perturbation theory with a field and Allen–Feldman sums in our DFT code (104 atoms): 770 s on 16 vCPUs (AMD EPYC)."]}